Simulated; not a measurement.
{"formula": "Ca2PdGa12", "space_group": "P4/mmm", "property": "optical response and colour of a metal", "method": {"name": "r²SCAN", "program": "dft", "known_error": "In our tests on 21 metals, its reflectance near 633 nm missed the measured one by 4 percentage points in the median, but by 19 to 28 in copper, TiN and AuAl₂, and in an earlier test by 38 in VN."}, "notes": ["The spectrum is that of independent particles, without local fields or spin–orbit coupling. The free electrons' damping isn't calculated, but taken as 0.1 eV. The transitions between bands are smeared by 0.1 eV, and their lifetimes, which would smooth peaks and dips, are left out.", "A reflectance is a flat surface's at normal incidence, and the colour is that of its mirror reflection in daylight. They and ε are means over polarisations. The film is free-standing and has that mean ε, and the sunlight is AM1.5G. The sphere is far smaller than the wavelength, and a value for a range is a mean over photon energy. The dip is the lowest clear local minimum from 390 to 750 nm, and its place is only rough.", "The lowest plasmon is taken as the first energy at which ε₁ rises through zero with an ε₂ under 2, or under 5 if that zero is sharp. The strongest peak of energy loss can lie far higher. Over 8 eV ε₁ often grazes zero, so the plasmon can be many eV wide, and another zero could have counted. Its energy hasn't been tested against measurement."], "structure": {"cell": {"a": 4.263, "c": 15.897}, "sites": [["Ca", "2g", 0, 0, 0.2482], ["Pd", "1a", 0, 0, 0], ["Ga", "2h", 0.5, 0.5, 0.182], ["Ga", "2h", 0.5, 0.5, 0.3353], ["Ga", "4i", 0, 0.5, 0.089], ["Ga", "4i", 0, 0.5, 0.4228]], "relaxed_in": "r²SCAN", "starting_structure": "a calculated one from the Alexandria database"}, "values": {"unscreened_plasma_energy_of_free_electrons_eV": 5.1, "least_unscreened_plasma_energy_over_polarisations_eV": 2.35, "polarisation_of_plasmon_and_onset": "across c", "lowest_plasmon_eV": 13.87, "interband_onset_eV": null, "reflectance_percent": {"450 nm": 63, "550 nm": 62, "633 nm": 60, "650 nm": 59}, "permittivity_at_633_nm": {"ε1": 1.4, "ε2": 31}, "dip_in_reflectance": {"wavelength_nm": 690, "reflectance_percent": 58}, "interband_ε2": {"0.5 eV": 46, "0.75 eV": 44, "1 eV": 36, "1.25 eV": 30, "1.5 eV": 29, "2 eV": 31, "3 eV": 19, "5 eV": 5.7}, "colour_CIELAB": {"L*": 83, "a*": -1, "b*": -1, "C*": 2}, "sunlight_absorbed_by_an_opaque_piece_percent": 36, "daylight_through_a_10_nm_film_percent": 15, "width_of_hyperbolic_range_eV": 0.0, "absorption_of_a_small_sphere_in_water_um2_per_um3": {"400 to 700 nm": 10, "700 to 1350 nm": 4.4}, "mean_interband_ε2_from_800_to_2500_nm": 36}, "ground_state": {"method": "r²SCAN", "program": "dft", "energy_above_hull_meV_per_atom": 4, "magnetic_order": "none"}, "notes_on_the_results": {"notes": ["The free electrons' plasma energy is 5.10 eV (6.0 across c and 2.3 along c). The plasmon is given for light polarised across c, where the crystal conducts best. That polarisation's ε₁ first rises through zero at 1.77 eV, but with an ε₂ of 25 that is too damped to count as a plasmon. The lowest zero that is sharp, or has little loss, is the plasmon at 13.87 eV.", "For light polarised across c, the ε₂ of the transitions between bands is already over 1 at 0.3 eV, the lowest energy that is looked at, so no onset is given. A clear window, in which it stays under 1 just above the plasmon, is looked for only where the plasmon lies under 5 eV.", "The absorption of a small sphere of it in water has no strong, clear peak between 0.5 and 5 eV, but rises to 81 μm² per μm³ by 5 eV. The sphere's plasmon needs ε₁ near −3.5 and a small ε₂.", "From 0.35 eV to 1.77 eV, ε₁ is negative for one polarisation and positive for another, and that is the widest of several such stretches. But to count as hyperbolic it has to be larger in size than ε₂ in both, and no such range is 0.05 eV wide. Within that stretch it comes nearest at 0.68 eV, where ε is −48 + 51i across c and 31 + 43i along c.", "The remaining notes are on the crystal's structure and ground state.", "The crystal's relaxation began in space group P4/nbm with 30 atoms in the primitive cell, and ended within 0.03 Å of the higher symmetry of space group P4/mmm."]}, "run_times": {"this_property": ["r²SCAN single point with independent-particle optics (15 atoms, 196 k-points, 98-point k-mesh for the optics, 198 bands, k·p interpolation between the k-points): 2.4 min on 4 vCPUs (Intel Xeon)."]}}